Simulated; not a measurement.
{"formula": "Y4Pt5Cu", "space_group": "C2/m", "property": "electric field gradients and quadrupole couplings", "method": {"name": "r²SCAN", "program": "dft", "known_error": "These runs use's own PAW data, which differ from the ground state's."}, "notes": ["The gradients are for atoms at rest. Vzz is the tensor's principal value of largest size. A coupling is the size of eQVzz/h, for the isotope's tabulated quadrupole moment Q (Stone, IAEA, INDC(NDS)-0833, 2021). A site's number counts its element's sites in the structure's order.", "Spin–orbit coupling is left out, which can move the gradients at and beside Pt. In our tests it moved some heavy elements' by next to nothing, and Bi's in Bi₂Se₃ by over half."], "caution": "Some of these results are doubtful; see the notes after them.", "values": {"sites": {"Y1": {"Vzz_1e21_V_per_m2": 2.68, "asymmetry": 0.85}, "Y2": {"Vzz_1e21_V_per_m2": 3.61, "asymmetry": 0.87}, "Pt1": {"Vzz_1e21_V_per_m2": 22.1, "asymmetry": 0.71, "Vzz_axis": "at 63° to its shortest bond (to Cu)"}, "Pt2": {"Vzz_1e21_V_per_m2": 16.6, "asymmetry": 0.37, "Vzz_axis": "at 88° to its shortest bond (to Pt)"}, "Pt3": {"Vzz_1e21_V_per_m2": -20.0, "asymmetry": 0.54, "Vzz_axis": "along b"}, "Cu": {"Vzz_1e21_V_per_m2": 4.72, "asymmetry": 0.0, "isotope": "63Cu", "quadrupole_coupling_size_MHz": 25.1, "highest_NQR_line_MHz": 12.6}}}, "structure": {"cell": {"a": 17.096, "b": 4.328, "c": 5.55, "beta": 100.72}, "sites": [["Y", "4i", 0.171, 0, 0.8165], ["Y", "4i", 0.3904, 0, 0.7302], ["Pt", "2a", 0, 0, 0], ["Pt", "4i", 0.2306, 0, 0.3371], ["Pt", "4i", 0.4417, 0, 0.2617], ["Cu", "2c", 0, 0, 0.5]], "relaxed_in": "r²SCAN", "starting_structure": "a guess, made by putting other elements into another crystal's structure, and relaxing or resizing it with learned potentials"}, "ground_state": {"method": "r²SCAN", "program": "dft", "energy_above_hull_meV_per_atom": 4, "magnetic_order": "none"}, "notes_on_the_results": {"notes": ["By Löwdin's projections in the DFT code, Pt1's d orbitals hold 9.12 electrons, and dxy + dx²−y² − (dxz + dyz)/2 − dz² is −0.07, with z along the axis of Vzz; Pt2's d orbitals hold 9.09 electrons, and dxy + dx²−y² − (dxz + dyz)/2 − dz² is −0.04, with z along the axis of Vzz; Pt3's d orbitals hold 9.07 electrons, and dxy + dx²−y² − (dxz + dyz)/2 − dz² is +0.01, with z along the axis of Vzz. These counts move charge from anions to cations, so they compare only between sites with like neighbours, and to about 0.03 electron. A positive imbalance makes Vzz more positive, but uneven p orbitals, which aren't counted, often outweigh it.", "The gradient at Pt1, Pt2 and Pt3 is what is left of large parts that cancel.", "At Y1, Y2 and Cu, a coarser mesh of k-points may change the gradient by up to a quarter, or by 0.04 × 10²¹ V/m² where it is small.", "We haven't compared a gradient at Pt1, Pt2 and Pt3 with measurement, so the known error doesn't cover it.", "Where the asymmetry is near 1, Vzz's sign and axis say little."]}, "run_times": {"this_property": ["r²SCAN single point with electric field gradients (10 atoms, 1,920 k-points): 31 s on 16 vCPUs (AMD EPYC).", "r²SCAN single point with electric field gradients on a coarser k-mesh as a check (10 atoms, 972 k-points): 3.6 min on 4 vCPUs (Intel Xeon).", "r²SCAN single point (10 atoms, 480 k-points): 21 s on 16 vCPUs (AMD EPYC).", "Together these used 28 vCPU-minutes."]}}